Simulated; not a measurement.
{"step": "CH3N(CH3)CH2CH2* → N(CH3)2* + C2H4*", "face": "Ni₂Al₃(10-11)", "about": "Part of a network of reactions for the thermal atomic layer deposition of Ni2Al3 on itself. The slab was cut from the crystal at rev-vdW-DF2's lattice (a = 4.023, c = 4.895 Å), and is 8.5 Å thick, with its lowest 56% of atoms held and Al outermost. In rev-vdW-DF2 it had the lowest surface energy of 27 endings of 9 low-index faces that aren't polar, each in its smallest cell, at chemical potentials midway between those of the film's equilibria with its two neighbouring solids. In rev-vdW-DF2's tests of this slab with Cl, CO and an adatom, a finer k-mesh than the energies' moved an energy of adsorption by up to 0.01 eV (0.9%), a wider cell (where the site was the same) by 0.01 eV (0.9%), and more held layers by 0.04 eV (2.9%), where the percentages are of those energies' mean size.", "method": "Plane-wave PAW DFT in our DFT code. rev-vdW-DF2 made the structures and vibrations, from starts that learned potentials proposed, and r²SCAN+rVV10, optB88-vdW and RPBE are single points on those structures. optB88-vdW is close kin to rev-vdW-DF2, so their agreement shows little, and RPBE has no dispersion, so it binds large fragments too weakly. A star marks what is adsorbed. Each fragment is alone in its cell on a clean face, where a film that grows is crowded and rough. Energies are electronic, with no zero-point energy unless they say so. The slab is Al60Ni30, with its lowest 50 atoms held, in a cell of 1.21 nm² by 25 Å, with a dipole correction. Its k-mesh is 2×2 shifted for structures and 3×3 for energies, which are extrapolated from a Gaussian smearing of 0.2 eV. Each energy had a search for lower electronic states. rev-vdW-DF2's also tested for a magnet, and the other methods have spin only where it found one. Wavenumbers are with the slab held still, so by the reduced mass the stretch of a bond to one of its atoms is too low, by up to about half where that atom is much the lighter. Reactants and products are each at their lowest found, and apart, from runs that aren't among those timed here. Atoms count as bonded within 1.22 times the sum of their covalent radii plus 0.1 Å, and hollows of different stacking aren't told apart.", "search": "The learned potential PET-MAD began 18 scans and 40 guesses with the bonds half made, and refined the lowest, which it also tried at 24 other places. Another learned potential climbed from 32 copies of the lowest tops. DFT tried 3 of the lowest paths, and a lower one may exist. Moves between sites and conformers are taken to be faster than the step. One calculator jumped between all these structures, which is the likely cause of any warning on its trajectory's energy.", "known_errors": ["Against 15 barriers of small molecules on Ru, Rh, Ir and NiAl, derived from measurements (three are those of functionals that match molecular beams, one of them RPBE), the mean absolute error was 0.41 eV (46% of the mean size) in rev-vdW-DF2, 0.50 (55%) in r²SCAN+rVV10, 0.35 (39%) in optB88-vdW and 0.16 (18%) in RPBE. On average rev-vdW-DF2 put the 7 from the gas 0.56 eV (77%) too low, the 5 splittings on the surface 0.29 eV (31%) too low and the 3 recombinations 0.28 eV (22%) too high. In rev-vdW-DF2, 29 differences between them of over 0.2 eV (0.87 on average) were 58% off, and 86% had the right sign. So rev-vdW-DF2 missed our pass mark (0.2 eV and 25%, with differences under 50% off and 85% right in sign). RPBE met it. Trends between faces are barely tested. No measured case had a halogen, a precursor or a large ligand, or was on Mo or a silicide.", "A random 162 steps were searched again on PET-MAD alone, about three times as hard and from another seed. In rev-vdW-DF2 its top was over 0.1 eV lower (about 14% of a typical barrier) in 24, and that much higher in 11. Only 10 of the lower ones were converged saddles that lead to the products, and those were at most 0.5 eV lower.", "As a test of the program alone, VASP made r²SCAN+rVV10 single points on the same structures for 1099 steps of smaller fragments without spin. Its barriers differed from our DFT code's by a mean 0.004 eV (0.6% of their mean size), and by at most 0.03."], "outcome": "The top is a saddle that was converged on DFT's forces, with a negative curvature along its mode. DFT relaxations from its two sides gave the structures before and after it. Those could stop at 0.05 eV/Å, so either may be a shelf and no true minimum.", "top_above_the_reactants_eV": {"rev-vdW-DF2": 1.24, "r²SCAN+rVV10": 1.35, "optB88-vdW": 1.17, "RPBE": 1.14, "range": "0.21 eV, 17% of their mean size (0.18 eV without RPBE)"}, "reaction_energy_eV": {"rev-vdW-DF2": -0.8, "r²SCAN+rVV10": -0.8, "optB88-vdW": -0.88, "RPBE": -1.01, "range": "0.21 eV, 24% of their mean size (0.08 eV without RPBE)", "signs": "agree"}, "rates": {"about": "By transition-state theory, at kT/h over the highest in free energy of the top and the two sides, with no tunnelling, diffusion or count of equivalent paths. Where two fragments meet, a constant is per site, and is to be multiplied by both coverages. The adsorbate's atoms vibrate harmonically on a rigid slab, with imaginary modes and those under 50 cm⁻¹ raised to that, which understates the entropy of what is loosely bound.", "°C": [200, 300, 400], "forward": {"rev-vdW-DF2_zero_point_change_to_the_top_eV": -0.15, "rev-vdW-DF2_prefactor_over_the_top_at_300_°C_per_s": "1.2e+14", "log10_rate_constant_per_s": {"rev-vdW-DF2": [2.3, 4.5, 6.0], "r²SCAN+rVV10": [1.1, 3.5, 5.2], "optB88-vdW": [3.0, 5.1, 6.6], "RPBE": [3.4, 5.4, 6.8], "range": [2.3, 1.9, 1.6], "range_without_RPBE": [1.9, 1.6, 1.4]}}, "backward": {"rev-vdW-DF2_zero_point_change_to_the_top_eV": 0.0, "rev-vdW-DF2_prefactor_over_the_top_at_300_°C_per_s": "2.9e+13", "log10_rate_constant_per_s": {"rev-vdW-DF2": [-8.4, -4.5, -1.8], "r²SCAN+rVV10": [-9.5, -5.4, -2.6], "optB88-vdW": [-8.4, -4.5, -1.8], "RPBE": [-9.5, -5.4, -2.6], "range": [1.1, 0.9, 0.8], "range_without_RPBE": [1.1, 0.9, 0.8]}}}, "in_rev-vdW-DF2": {"apart": {"CH3N(CH3)CH2CH2*": "C to 1 Al; N to 1 Al", "C2H4*": "C to 1 Al (×2)", "N(CH3)2*": "N to 2 Al"}, "along_the_path": {"before": {"eV_against_the_top_on_the_structures_mesh": -1.22, "parting_C4–N7_Å": 1.51, "bonded": "C to 1 Al; N to 1 Al"}, "top": {"eV_against_the_top_on_the_structures_mesh": 0.0, "parting_C4–N7_Å": 2.46, "bonded": "C to 1 Al; N to 1 Al"}, "after": {"eV_against_the_top_on_the_structures_mesh": -0.16, "parting_C4–N7_Å": 3.13, "bonded": "N to 1 Al"}}, "at_the_top": {"bonds_to_the_slab_Å": {"C1–Al(s)": [2.33], "N7–Al(s)": [1.91]}, "own_bonds_Å": {"C1–C4": 1.37, "N7–C8": 1.46, "N7–C12": 1.45}, "bader_charge_e": -0.96, "bader_charges_e": {"C1": -0.36, "C4": 0.01, "N7": -1.27, "C8": 0.33, "C12": 0.32}, "work_function_eV": {"clean": 3.87, "with_it": 3.46}, "largest_move_of_a_slab_atom_Å": 0.3, "wavenumbers_cm-1": "140i 69 77 87 117 168 205 225 242 265 286 304 355 480 519 794 843 921 924 950 1026 1065 1110 1128 1199 1209 1251 1374 1399 1402 1411 1420 1431 1448 1504 2807 2839 2871 2880 2903 2970 2987 3057 3089 3155", "structure_Å": "C1 0.00 0.00 2.48; H2 -0.32 -1.02 2.71; H3 -0.79 0.69 2.18; C4 1.10 0.52 3.11; H5 1.28 1.60 3.11; H6 1.69 -0.07 3.80; N7 3.37 0.41 2.15; C8 3.89 1.49 2.97; H9 5.00 1.52 2.98; H10 3.56 1.37 4.03; H11 3.54 2.47 2.61; C12 3.83 -0.86 2.68; H13 4.92 -1.01 2.53; H14 3.29 -1.70 2.21; H15 3.65 -0.93 3.77; Al(s) 0.31 -0.23 0.18; Al(s) 3.23 0.61 0.25"}}, "run_times": ["a search for a fragment's poses with the learned potential PET-MAD (105 atoms): 819 s on 16 vCPUs (Intel Xeon).", "a search for a step's saddles with the learned potential PET-MAD (105 atoms): 1,504 s on 16 vCPUs (Intel Xeon).", "rev-vdW-DF2 search for a saddle and its ends in our DFT code, with the learned potential PET-MAD choosing the steps (105 atoms): 640 s on 16 vCPUs (AMD EPYC).", "rev-vdW-DF2 relaxation of a slab in our DFT code (90 atoms): 31 s on 16 vCPUs (AMD EPYC).", "rev-vdW-DF2 single point on a slab in our DFT code, with a search for lower electronic states, 3 runs (90 to 105 atoms): 43 to 650 s each on 16 vCPUs (Intel Xeon).", "r²SCAN+rVV10 single point on a slab in our DFT code, with a search for lower electronic states, 2 runs (90 to 105 atoms): 135 to 145 s each on 16 vCPUs (AMD EPYC).", "optB88-vdW single point on a slab in our DFT code, with a search for lower electronic states, 2 runs (90 to 105 atoms): 32 to 51 s each on 16 vCPUs (AMD EPYC).", "RPBE single point on a slab in our DFT code, with a search for lower electronic states, 2 runs (90 to 105 atoms): 42 s each on 16 vCPUs (AMD EPYC).", "searches for saddles and their ends with a learned potential, and not DFT (105 atoms): 24 s on one shared H100.", "rev-vdW-DF2 force constants of an adsorbate by finite differences in our DFT code, 3 runs (105 atoms): 436 to 1,149 s each on 16 vCPUs (AMD EPYC, Intel Xeon)."]}